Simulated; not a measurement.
{"formula": "Sr2PdGe", "space_group": "Amm2", "property": "plasma frequency and Fermi velocity", "method": {"name": "r²SCAN", "program": "The DFT code and BoltzTraP2 26.3.1", "known_error": "In our tests on 28 metals, its plasma frequencies missed the measured ones by 13% in the median and were mostly too high, most of all in the magnets Fe and FeSn, at 1.7 and 2.6 times the measured."}, "notes": ["BoltzTraP2 interpolated the bands from 754 irreducible k-points. The sums over the Fermi surface are at 300 K, without spin–orbit coupling. The plasma frequency is Drude's, unscreened. All electrons are taken to have one mean free path λ, which isn't calculated. Correlations that make electrons heavier are left out."], "structure": {"cell": {"a": 4.588, "b": 4.791, "c": 10.555}, "sites": [["Sr", "2a", 0, 0, 0], ["Sr", "2b", 0.5, 0, 0.289], ["Pd", "2a", 0, 0, 0.6935], ["Ge", "2b", 0.5, 0, 0.5968]], "relaxed_in": "r²SCAN", "starting_structure": "a calculated one from the Alexandria database"}, "values": {"plasma_frequency_eV": 2.81, "rms_fermi_velocity_1e5_m_per_s": 4.14, "resistivity_times_mean_free_path_1e-16_ohm_m2": 29.5, "lowest_plasma_frequency_eV": 1.33, "highest_plasma_frequency_eV": 4.32, "resistivity_times_mean_free_path_along_best_axis_1e-16_ohm_m2": 14.6, "resistivity_times_mean_free_path_along_worst_axis_1e-16_ohm_m2": 90.7}, "ground_state": {"method": "r²SCAN", "program": "dft", "energy_above_hull_meV_per_atom": 50, "magnetic_order": "none"}, "notes_on_the_results": {"notes": ["The plasma frequency is 4.32 eV along a, 1.78 along b and 1.33 along c, with a root mean square of 2.81. On their own k-mesh, these sums have 0.51 states per eV and atom at the Fermi level.", "The resistivity times λ is 14.6 × 10⁻¹⁶ Ω m² along a, 45.0 along b and 90.7 along c, with a harmonic mean of 29.5."]}, "run_times": {"this_property": ["r²SCAN single point with band energies, 4 runs (4 atoms, 420 k-points): from 18 s (bands at 117 k-points) to 34 s (bands at 320 k-points) on 4 vCPUs (AMD EPYC), summing to 98 s.", "r²SCAN single point with band energies (4 atoms, 420 k-points, bands at 754 k-points): 12 s on 16 vCPUs (AMD EPYC).", "BoltzTraP2, band interpolation and Boltzmann transport, 3 runs (4 atoms, 3 bands): from 4 s (117 irreducible k-points) to 4 s (754 irreducible k-points) on 4 vCPUs (AMD EPYC), summing to 12 s.", "Together these used 11 vCPU-minutes."]}}